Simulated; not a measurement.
{"material": "TaPd₃ on InAs(001)", "family": "metallic compounds on III–V and II–VI semiconductors", "design": {"semiconductor": "InAs", "face": "(001)", "contact": "TaPd3"}, "name": "TaPd₃ on InAs(001)", "semiconductor": "InAs", "semiconductor_face": "(001)", "contact": "TaPd3", "contact_structure": "relaxed from COD 1523443", "contact_space_group": "I4/mmm", "spin": "none, so any magnetic order is left out", "terminating_element": null, "segregated_element": null, "method": "Periodic cells of alternating semiconductor and contact, each with two interfaces and its own orientation of the contact, which takes the strain. The learned potential PET-MAD chose each cell's endings and arrangement. Our DFT code then relaxed all but the semiconductor's middle in r²SCAN (PAW, 480 eV). A barrier joins r²SCAN's Fermi level to the bulk's HSE06 band edges through the electrostatic potential in that middle, with spin–orbit coupling in the valence edge. It and the interface energy are means of the cell's two interfaces. The interface energy is against the bulk semiconductor and the strained contact, whose strain energy is the learned potential's, at the chemical potentials given, and against the pure element for any added atoms. A relaxation has settled once its forces are under 0.12 eV/Å and the next step promises under 0.03 eV, or once they are under 0.35 eV/Å and two steps have gained under 0.03 eV.", "check_against_measurements": {"summary": "This method failed its comparison with measurements on such contacts. Against 47 published barriers of cleanly laid contacts on III–V crystals, nearly all pure metals and two on an antimony-covered face, it was 0.30 eV off (root mean square), and 0.19 eV too low on average. The difference between two contacts on one crystal was 0.22 eV off, which is worse than the 0.17 eV of predicting none, though the difference between two semiconductors under one metal did beat that. These compounds, the ordered alloys and interface energies are unchecked. So these values are this method's, and aren't known to be a real contact's.", "properties": {}}, "notes": ["with one cell, the barrier is that of the arrangement found, and another search could give a different one", "arsenic's chemical potential is against its layers as r²SCAN relaxed them, which lie much further apart than in grey arsenic", "every interface is clean and at 0 K; the search lets the outer 3 to 4 Å of each crystal mix, which for a reactive metal can take up most or all of the contact, as that may be only 11 Å thick", "the search is short and can miss the lowest arrangement, and the barriers have no image lowering or band bending", "the k-mesh is shifted to leave out the zone's centre, so states at a band's very edge aren't sampled; a negative barrier means that the Fermi level lies in the band, and its size is rough", "VASP supplied the band edges' small steps from the k-mesh to the true extrema, and the spin–orbit shift"], "caution": "Some of these results are doubtful; see the notes after them.", "electron_barrier_eV": -0.29, "hole_barrier_eV": 0.54, "hse06_band_gap_eV": 0.25, "interface_energy_J_per_m2": 0.59, "values_are": "means over the cells", "cells_without_a_result": 0, "barrier_standard_error_eV": 0.14, "barrier_standard_error_is": "from the 0.14 eV by which such a contact's cells usually scatter", "chemical_potentials_against_the_elements_eV": {"In": -0.39, "As": -0.39, "Ta": -0.98, "Pd": -0.33}, "cells": [{"contact_face": "(001)", "contact_strains_percent": [-0.8, -0.8], "area_angstrom2": 74.6, "formula": "As32In32Pd59Ta15", "electron_barrier_eV": -0.29, "hole_barrier_eV": 0.54, "interface_energy_J_per_m2": 0.59, "depth_of_the_deepest_atom_whose_bonding_differs_from_the_bulks_angstrom": 4.5, "k_mesh": [4, 4, 1], "largest_force_eV_per_angstrom": 0.103, "relaxation_settled": true, "thickest_mixed_layer_angstrom": 0.9, "contact_atoms": 74, "contact_atoms_over_3.6_angstrom_from_the_semiconductors": 47, "structure_from_the_learned_potential": {"lattice_angstrom": [[8.638, 0.0, 0.0], [0.0, 8.638, 0.0], [-0.907, -1.359, 38.124]], "species": ["Ta", "Ta", "Ta", "Ta", "Ta", "Pd", "Pd", "Pd", "Pd", "Pd", "Pd", "Pd", "Pd", "Pd", "Pd", "Pd", "Pd", "Pd", "Pd", "Pd", "As", "As", "In", "Pd", "In", "Pd", "In", "In", "As", "As", "As", "As", "In", "In", "In", "In", "As", "As", "As", "As", "In", "In", "In", "In", "As", "As", "As", "As", "In", "In", "In", "In", "As", "As", "As", "As", "In", "In", "In", "In", "As", "As", "As", "As", "In", "In", "In", "In", "As", "As", "As", "As", "In", "In", "In", "In", "As", "As", "As", "As", "In", "In", "Pd", "Pd", "In", "In", "As", "As", "Pd", "Pd", "Pd", "Pd", "Pd", "Pd", "Pd", "Pd", "Pd", "Pd", "Pd", "Pd", "Pd", "Pd", "Pd", "Ta", "Ta", "Ta", "Ta", "Ta", "Pd", "Pd", "Pd", "Pd", "Pd", "Pd", "Pd", "Pd", "Pd", "Pd", "Pd", "Pd", "Pd", "Pd", "Pd", "Ta", "Ta", "Ta", "Ta", "Ta", "Pd", "Pd", "Pd", "Pd", "Pd", "Pd", "Pd", "Pd", "Pd", "Pd"], "cartesian_positions_angstrom": [[3.108, 3.485, -15.813], [4.806, 0.061, -15.807], [6.554, 5.228, -15.803], [1.361, 6.941, -15.796], [8.251, 1.751, -15.79], [3.942, 6.089, -15.79], [7.425, 7.8, -15.777], [0.491, 4.368, -15.776], [5.667, 2.626, -15.768], [2.225, 0.902, -15.759], [5.695, 6.955, -13.874], [1.364, 2.645, -13.88], [4.815, 4.361, -13.848], [2.213, 5.21, -13.835], [3.082, 7.822, -13.827], [7.393, 3.482, -13.845], [6.54, 0.874, -13.827], [0.49, 0.027, -13.806], [8.26, 6.064, -13.795], [3.938, 1.778, -13.779], [4.065, 6.136, -12.238], [8.386, 1.696, -12.05], [5.657, 2.574, -11.767], [0.378, 4.2, -11.732], [1.337, 6.853, -11.628], [4.61, 8.603, -11.425], [6.912, 6.571, -11.402], [2.587, 2.247, -11.378], [6.713, 0.227, -10.045], [6.438, 4.364, -9.958], [2.2, 4.517, -9.96], [2.167, 0.058, -9.912], [4.446, 8.616, -8.492], [0.034, 4.214, -8.479], [4.346, 4.362, -8.331], [0.071, -0.028, -8.249], [4.33, 6.533, -6.872], [4.322, 2.13, -6.919], [-0.007, 6.378, -6.892], [-0.002, 2.165, -6.843], [6.478, 2.16, -5.344], [6.478, 6.478, -5.344], [2.16, 2.16, -5.344], [2.16, 6.478, -5.344], [6.478, 4.319, -3.818], [6.478, 0.0, -3.818], [2.16, 4.319, -3.818], [2.16, 0.0, -3.818], [0.0, 0.0, -2.29], [0.0, 4.319, -2.29], [4.319, 0.0, -2.29], [4.319, 4.319, -2.29], [0.0, 2.16, -0.764], [0.0, 6.478, -0.764], [4.319, 2.16, -0.764], [4.319, 6.478, -0.764], [2.16, 6.478, 0.764], [2.16, 2.16, 0.764], [6.478, 6.478, 0.764], [6.478, 2.16, 0.764], [2.16, 0.0, 2.29], [2.16, 4.319, 2.29], [6.478, 0.0, 2.29], [6.478, 4.319, 2.29], [4.319, 4.319, 3.818], [4.319, 0.0, 3.818], [0.0, 4.319, 3.818], [0.0, 0.0, 3.818], [4.319, 6.478, 5.344], [4.319, 2.16, 5.344], [0.0, 6.478, 5.344], [0.0, 2.16, 5.344], [6.478, 2.152, 6.885], [6.478, 6.462, 6.871], [2.16, 2.162, 6.901], [2.159, 6.498, 6.774], [6.194, 8.593, 8.445], [6.742, 4.342, 8.457], [2.227, 4.406, 8.445], [2.081, 8.572, 8.473], [8.439, 8.635, 9.856], [4.484, 4.287, 9.858], [2.242, 2.165, 9.943], [6.488, 6.454, 10.162], [3.831, 7.341, 10.143], [0.496, 5.579, 10.152], [8.323, 2.822, 10.671], [4.684, 1.451, 10.675], [8.219, 7.311, 12.281], [4.781, 5.602, 12.284], [5.638, 8.188, 12.289], [2.181, 6.456, 12.297], [7.362, 4.722, 12.292], [6.504, 2.137, 12.29], [1.335, 3.842, 12.299], [3.032, 0.43, 12.303], [0.468, 1.225, 12.338], [3.903, 3.049, 12.346], [6.5, 6.456, 14.22], [8.219, 2.993, 14.243], [4.785, 1.279, 14.244], [1.323, 8.161, 14.25], [3.037, 4.752, 14.253], [3.908, 7.33, 14.258], [0.455, 5.582, 14.258], [7.372, 0.388, 14.27], [5.631, 3.888, 14.272], [2.182, 2.138, 14.312], [2.18, 6.457, 16.289], [7.363, 4.728, 16.277], [3.911, 3.005, 16.278], [0.45, 1.269, 16.279], [5.637, 8.184, 16.274], [4.774, 5.598, 16.279], [1.312, 3.864, 16.281], [6.501, 2.138, 16.28], [3.05, 0.412, 16.281], [8.226, 7.315, 16.279], [3.91, 7.322, 18.296], [0.453, 5.591, 18.294], [5.635, 3.864, 18.294], [2.18, 2.138, 18.292], [7.362, 0.408, 18.294], [4.776, 1.274, 18.298], [1.314, 8.184, 18.299], [6.5, 6.456, 18.296], [3.046, 4.731, 18.3], [8.226, 2.997, 18.302], [3.043, 0.411, 20.309], [8.227, 7.318, 20.313], [4.771, 5.593, 20.316], [1.319, 3.864, 20.31], [6.498, 2.132, 20.317], [5.635, 8.182, 20.318], [2.178, 6.459, 20.314], [7.364, 4.726, 20.305], [3.91, 3.001, 20.314], [0.453, 1.271, 20.321]]}, "structure_relaxed_in_r2scan": {"lattice_angstrom": [[8.638, 0.0, 0.0], [0.0, 8.638, 0.0], [-0.898, -1.354, 38.188]], "species": ["Ta", "Ta", "Ta", "Ta", "Ta", "Pd", "Pd", "Pd", "Pd", "Pd", "Pd", "Pd", "Pd", "Pd", "Pd", "Pd", "Pd", "Pd", "Pd", "Pd", "As", "As", "In", "Pd", "In", "Pd", "In", "In", "As", "As", "As", "As", "In", "In", "In", "In", "As", "As", "As", "As", "In", "In", "In", "In", "As", "As", "As", "As", "In", "In", "In", "In", "As", "As", "As", "As", "In", "In", "In", "In", "As", "As", "As", "As", "In", "In", "In", "In", "As", "As", "As", "As", "In", "In", "In", "In", "As", "As", "As", "As", "In", "In", "Pd", "Pd", "In", "In", "As", "As", "Pd", "Pd", "Pd", "Pd", "Pd", "Pd", "Pd", "Pd", "Pd", "Pd", "Pd", "Pd", "Pd", "Pd", "Pd", "Ta", "Ta", "Ta", "Ta", "Ta", "Pd", "Pd", "Pd", "Pd", "Pd", "Pd", "Pd", "Pd", "Pd", "Pd", "Pd", "Pd", "Pd", "Pd", "Pd", "Ta", "Ta", "Ta", "Ta", "Ta", "Pd", "Pd", "Pd", "Pd", "Pd", "Pd", "Pd", "Pd", "Pd", "Pd"], "cartesian_positions_angstrom": [[3.096, 3.468, -15.846], [4.797, 0.056, -15.845], [6.552, 5.243, -15.833], [1.353, 6.925, -15.844], [8.245, 1.749, -15.861], [3.938, 6.084, -15.833], [7.426, 7.806, -15.799], [0.492, 4.354, -15.784], [5.646, 2.629, -15.782], [2.214, 0.905, -15.755], [5.692, 6.973, -13.906], [1.344, 2.656, -13.866], [4.809, 4.383, -13.888], [2.207, 5.205, -13.869], [3.081, 7.816, -13.843], [7.378, 3.486, -13.887], [6.54, 0.888, -13.88], [0.489, 0.022, -13.835], [8.262, 6.068, -13.831], [3.933, 1.776, -13.785], [4.082, 6.142, -12.278], [8.364, 1.679, -12.085], [5.631, 2.643, -11.838], [0.304, 4.25, -11.736], [1.384, 6.815, -11.652], [4.664, 8.674, -11.414], [6.907, 6.569, -11.462], [2.54, 2.157, -11.388], [6.798, 0.253, -10.098], [6.444, 4.385, -9.95], [2.176, 4.449, -9.952], [2.14, -0.011, -9.861], [4.459, 8.608, -8.532], [0.031, 4.207, -8.46], [4.329, 4.361, -8.34], [0.06, -0.007, -8.229], [4.337, 6.538, -6.868], [4.327, 2.118, -6.916], [-0.012, 6.382, -6.876], [-0.002, 2.173, -6.806], [6.478, 2.16, -5.344], [6.478, 6.478, -5.344], [2.16, 2.16, -5.344], [2.16, 6.478, -5.344], [6.478, 4.319, -3.818], [6.478, 0.0, -3.818], [2.16, 4.319, -3.818], [2.16, 0.0, -3.818], [0.0, 0.0, -2.29], [0.0, 4.319, -2.29], [4.319, 0.0, -2.29], [4.319, 4.319, -2.29], [0.0, 2.16, -0.764], [0.0, 6.478, -0.764], [4.319, 2.16, -0.764], [4.319, 6.478, -0.764], [2.16, 6.478, 0.764], [2.16, 2.16, 0.764], [6.478, 6.478, 0.764], [6.478, 2.16, 0.764], [2.16, 0.0, 2.29], [2.16, 4.319, 2.29], [6.478, 0.0, 2.29], [6.478, 4.319, 2.29], [4.319, 4.319, 3.818], [4.319, 0.0, 3.818], [0.0, 4.319, 3.818], [0.0, 0.0, 3.818], [4.319, 6.478, 5.344], [4.319, 2.16, 5.344], [0.0, 6.478, 5.344], [0.0, 2.16, 5.344], [6.478, 2.151, 6.929], [6.478, 6.459, 6.836], [2.16, 2.158, 6.915], [2.16, 6.501, 6.768], [6.24, 8.544, 8.435], [6.689, 4.384, 8.452], [2.167, 4.429, 8.415], [2.131, 8.544, 8.448], [8.482, 8.603, 9.886], [4.43, 4.322, 9.884], [2.226, 2.182, 9.943], [6.49, 6.455, 10.216], [3.874, 7.399, 10.174], [0.466, 5.533, 10.185], [8.337, 2.808, 10.712], [4.678, 1.467, 10.721], [8.228, 7.293, 12.308], [4.774, 5.62, 12.307], [5.646, 8.2, 12.323], [2.183, 6.456, 12.289], [7.36, 4.711, 12.322], [6.506, 2.136, 12.309], [1.33, 3.836, 12.328], [3.041, 0.437, 12.332], [0.471, 1.217, 12.345], [3.903, 3.056, 12.355], [6.5, 6.455, 14.226], [8.216, 2.98, 14.276], [4.792, 1.295, 14.279], [1.336, 8.159, 14.26], [3.029, 4.754, 14.263], [3.912, 7.327, 14.287], [0.454, 5.584, 14.288], [7.387, 0.385, 14.309], [5.62, 3.889, 14.31], [2.183, 2.137, 14.346], [2.182, 6.457, 16.305], [7.364, 4.732, 16.297], [3.909, 3.008, 16.308], [0.457, 1.264, 16.308], [5.641, 8.18, 16.295], [4.775, 5.598, 16.299], [1.313, 3.865, 16.304], [6.504, 2.136, 16.313], [3.052, 0.41, 16.302], [8.228, 7.314, 16.297], [3.909, 7.322, 18.318], [0.453, 5.593, 18.319], [5.638, 3.866, 18.323], [2.183, 2.135, 18.326], [7.364, 0.404, 18.327], [4.781, 1.275, 18.326], [1.319, 8.18, 18.324], [6.503, 6.458, 18.323], [3.046, 4.732, 18.323], [8.225, 2.997, 18.329], [3.044, 0.409, 20.34], [8.234, 7.319, 20.353], [4.769, 5.596, 20.337], [1.317, 3.861, 20.34], [6.503, 2.136, 20.352], [5.633, 8.182, 20.348], [2.175, 6.458, 20.343], [7.367, 4.725, 20.337], [3.911, 3.002, 20.34], [0.458, 1.27, 20.348]]}}], "notes_on_the_results": {"notes": ["the chemical potentials given are in the middle of the range that the two crystals allow; the search could add or remove atoms at those, as if from a reservoir, and the interface energy includes what that gained; had the two crystals been their only source, with pure elements left over, the same cells would give about 1.1 J/m², or less if those elements reacted in turn", "at electron barriers under 0.11 eV the Fermi level is inside r²SCAN's own conduction band, whose electrons may hold the barrier up"]}, "run_times": ["structure search with the learned potential PET-MAD (138 atoms): 898 s on 16 vCPUs (AMD EPYC).", "r²SCAN relaxation in our DFT code (138 atoms): 171 s on 16 vCPUs (AMD EPYC).", "r²SCAN single point in our DFT code (138 atoms): 536 s on 60 vCPUs (AMD EPYC)."]}